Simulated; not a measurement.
{"formula": "SrPd2Al", "space_group": "R-3m", "property": "electric field gradients and quadrupole couplings", "method": {"name": "r²SCAN", "program": "our DFT code", "known_error": "In our tests on 74 crystals, 83 quadrupole couplings of various elements lay typically 10% from the measured ones, and within 25% four times in five, though small ones can be far off."}, "notes": ["The gradients are for atoms at rest. Vzz is the tensor's principal value of largest size. A coupling is the size of eQVzz/h, for the isotope's tabulated quadrupole moment Q (Stone, IAEA, INDC(NDS)-0833, 2021).", "The gradient at Pd is what is left of large parts that cancel. In our repeats of gradients over 0.3 × 10²¹ V/m² that passed our other checks, our DFT code's and VASP's sizes differed by over a quarter at 3 of 36 sites of Pd and 12 of 55 of Pt."], "caution": "Some of these results are doubtful; see the notes after them.", "structure": {"cell": {"a": 4.354, "c": 16.156}, "sites": [["Sr", "3a", 0, 0, 0], ["Pd", "6c", 0, 0, 0.1996], ["Al", "3b", 0, 0, 0.5]], "relaxed_in": "r²SCAN", "starting_structure": "a calculated one from the Alexandria database"}, "values": {"sites": {"Sr": {"Vzz_1e21_V_per_m2": -8.08, "asymmetry": 0.0, "isotope": "87Sr", "quadrupole_coupling_size_MHz": 59.6, "highest_NQR_line_MHz": 9.93}, "Pd": {"Vzz_1e21_V_per_m2": 6.69, "asymmetry": 0.0, "isotope": "105Pd", "quadrupole_coupling_size_MHz": 107, "highest_NQR_line_MHz": 32.0}, "Al": {"Vzz_1e21_V_per_m2": 3.33, "asymmetry": 0.0, "Vzz_axis": "along c", "isotope": "27Al", "quadrupole_coupling_size_MHz": 11.8, "highest_NQR_line_MHz": 3.54}}}, "ground_state": {"method": "r²SCAN", "program": "our DFT code", "energy_above_hull_meV_per_atom": 26, "magnetic_order": "none"}, "notes_on_the_results": {"notes": ["By Löwdin's projections, Al's p orbital along the axis of Vzz holds 0.70 electrons, and the two across it 0.76 each on average. These counts move charge from anions to cations, so they compare only between sites with like neighbours, and to about 0.03 electron. In our tests an imbalance of under 0.2 electron followed the gradient poorly.", "At Sr and Pd, a coarser mesh of k-points may change the gradient by up to a quarter, or by 0.04 × 10²¹ V/m² where it is small.", "The remaining notes are on the crystal's structure and ground state.", "Another structure of this formula, one from Alexandria in space group Pmmn, lies 16 meV per atom below the crystal."]}, "run_times": {"this_property": ["Our DFT code, r²SCAN single point with electric field gradients, 2 runs (4 atoms): 11 s (5,324 k-points) and 27 s (12,544 k-points) on 16 vCPUs (Intel Xeon).", "Our DFT code, r²SCAN single point (4 atoms, 2,560 k-points): 22 s on 4 vCPUs (Intel Xeon).", "Together these used 12 vCPU-minutes."]}}